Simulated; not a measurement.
{"formula": "Sc5Pd4Zn", "space_group": "P4/mmm", "property": "Bader charges", "method": {"name": "r²SCAN, with Bader's analysis of the density", "program": "our DFT code", "known_error": "In our tests on over 100 crystals, our DFT code's and VASP's mean charges of an element differed by 0.01 e in the median, and by about 0.3 e at most, in perchlorates, where our DFT code's match a calculation with all the electrons."}, "notes": ["Sites are numbered by element in the order of the structure's list, and are given only where an element's atoms differ by 0.05 e or more.", "A Bader charge is not an oxidation state: in a salt it's usually smaller, and in an alloy it also counts how the atoms share the space.", "Our own script averages the atoms' charges, and gives any maximum of the density on a bond between two like atoms of a non-metal or metalloid to those atoms.", "Electrons between the atoms, as in an electride, count as an atom's unless the density has a maximum there."], "values": {"mean_charges_e": {"Sc": 1.57, "Pd": -1.64, "Zn": -1.31}, "charges_of_unlike_sites_e": {"Sc1": 1.6, "Sc2": 1.6, "Sc3": 1.53, "Pd1": -1.61, "Pd2": -1.66}, "mean_basin_volumes_Å3": {"Sc": 11.1, "Pd": 25.1, "Zn": 23.4}}, "structure": {"cell": {"a": 3.319, "c": 16.311}, "sites": [["Sc", "1a", 0, 0, 0], ["Sc", "2g", 0, 0, 0.1992], ["Sc", "2g", 0, 0, 0.3979], ["Pd", "2h", 0.5, 0.5, 0.0997], ["Pd", "2h", 0.5, 0.5, 0.2996], ["Zn", "1d", 0.5, 0.5, 0.5]], "relaxed_in": "r²SCAN", "starting_structure": "a calculated one from the Alexandria database"}, "ground_state": {"method": "r²SCAN", "program": "our DFT code", "energy_above_hull_meV_per_atom": 3, "magnetic_order": "none"}, "run_times": {"this_property": ["Our DFT code, r²SCAN single point with Bader charges (10 atoms, 484 k-points): 26 s on 4 vCPUs (AMD EPYC)."]}}